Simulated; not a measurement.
{"formula": "Pt6AuZn5", "space_group": "Immm", "property": "Mössbauer parameters", "of": {"nucleus": "197Au"}, "method": {"name": "r²SCAN", "program": "dft", "known_error": "Those of linear gold(I) were 11 to 38% too small, and those of square-planar gold(III) up to 1.9 mm/s off, most of all where the measured one is near zero."}, "notes": ["Spin–orbit coupling is left out, which can move the gradients at and beside Pt and Au. In our tests it moved some heavy elements' by next to nothing, and Bi's in Bi₂Se₃ by over half."], "structure": {"cell": {"a": 4.05, "b": 7.166, "c": 12.029}, "sites": [["Pt", "4g", 0, 0.2716, 0], ["Pt", "8l", 0, 0.2359, 0.3301], ["Au", "2b", 0, 0.5, 0.5], ["Zn", "2c", 0.5, 0.5, 0], ["Zn", "4i", 0, 0, 0.1588], ["Zn", "4j", 0.5, 0, 0.3265]], "relaxed_in": "r²SCAN", "starting_structure": "a calculated one from the Alexandria database"}, "values": {"sites": {"Au": {"isomer_shift_mm_per_s": null, "quadrupole_splitting_mm_per_s": -0.86, "Vzz_1e21_V_per_m2": -8.05, "asymmetry": 0.12, "Vzz_axis": "along b"}}}, "ground_state": {"method": "r²SCAN", "program": "dft", "energy_above_hull_meV_per_atom": 11, "magnetic_order": "none"}, "notes_on_the_results": {"notes": ["The parameters are for atoms at rest. Velocities are for the γ ray of 77.3 keV. The splitting has the sign of eQVzz, for the ground level's tabulated quadrupole moment Q of +547 mb (Stone, IAEA, INDC(NDS)-0833, 2021).", "At Au the isomer shift comes out as +0.57 mm/s.", "At Au, a coarser mesh of k-points changes the quadrupole splitting by 0.05 mm/s.", "By Löwdin's projections in the DFT code, Au's d orbitals hold 9.72 electrons, and dxy + dx²−y² − (dxz + dyz)/2 − dz² is +0.03, with z along the axis of Vzz. These counts move charge from anions to cations, so they compare only between sites with like neighbours, and to about 0.03 electron. A positive imbalance makes Vzz more positive, but uneven p orbitals, which aren't counted, often outweigh it.", "The isomer shift is against a source in Pt, from the density at the nucleus by a straight line that is fitted to the measured shifts of 12 sites. It misses those by nearly a fifth of their range, so the shift isn't given as a value."]}, "run_times": {"this_property": ["r²SCAN single point with electric field gradients (12 atoms, 1,080 k-points): 61 s on 4 vCPUs (Intel Xeon).", "r²SCAN single point with electric field gradients on a coarser k-mesh as a check (12 atoms, 480 k-points): 70 s on 4 vCPUs (Intel Xeon).", "r²SCAN single point (12 atoms, 480 k-points): 55 s on 4 vCPUs (AMD EPYC).", "Together these used 12 vCPU-minutes."]}}